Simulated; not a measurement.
{"formula": "Ag2Te", "space_group": "P2_1/c", "property": "lattice thermal conductivity", "of": {"temperature_K": 300}, "method": {"name": "the phonons' Boltzmann equation with three-phonon, four-phonon and isotope scattering but none by electrons, and wave-like tunnelling between branches, on forces from r²SCAN", "program": "The DFT code, phono3py 4.13 and FourPhonon 1.3, with our own scripts for the force constants", "known_error": "In our tests near 300 K, some in PBEsol, crystals that were too anharmonic for this method or had imaginary modes came out at 0.3 to 4 times the measured value."}, "notes": ["In r²SCAN the crystal has no gap, or one of under 0.1 eV. Heat that electrons carry, which is most of a good metal's, is left out, and so is their scattering of phonons. In our test, InAs, InSb and black phosphorus, whose calculated gaps are under 0.1 eV, came within 13% of their measured conductivities. Cu, TiC and θ-TaN came within 15% of the lattice's part in published calculations that have that scattering, but W was 4 times as high. Al was about 2 to 3.5 times as high as published even without it. TiN, HfN, TaC and NbC, which were checked for their high values, were 4 to 9 times as high as published lattice parts.", "An element's sites are numbered in the order in which the structure lists them.", "The supercells' electrons are smeared by 0.2 eV, which weakens any anomaly that comes from the Fermi surface.", "Wavevectors q are in the reciprocal axes of the conventional cell.", "The values leave out spin–orbit coupling.", "The remaining notes are on the crystal's structure and ground state.", "A real form can lie above another if it is made at high pressure or temperature. DFT can also misrank two forms, as r²SCAN puts rutile above anatase, and hcp Co above bcc.", "r²SCAN puts Cu's and Ag's filled d levels too high, so such a compound's gap is typically 0.6 to 1.1 eV too narrow, and can close."], "caution": "Some of these results are doubtful; see the notes after them.", "structure": {"cell": {"a": 8.004, "b": 4.498, "c": 9.054, "beta": 121.93}, "sites": [["Ag", "4e", 0.0322, 0.1174, 0.1589], ["Ag", "4e", 0.3349, 0.645, 0.3471], ["Te", "4e", 0.2724, 0.1468, 0.5316]], "relaxed_in": "r²SCAN", "starting_structure": "a measured one from the Crystallography Open Database"}, "values": {"conductivity_W_per_m_K": null}, "ground_state": {"method": "r²SCAN", "program": "dft", "energy_above_hull_meV_per_atom": 9, "magnetic_order": "none"}, "notes_on_the_results": {"notes": ["The conductivity isn't settled, since in displacements as large as thermal motion's at 300 K the cubic forces are 32.5% of the harmonic ones, and we trust force constants of the lattice at rest only up to 30%. The fitted force constants give no imaginary phonon.", "Its phonons' widths are on average 17.3% of their frequencies, counting none as over 100%, where we trust this perturbation theory only up to 8%. The solution itself came to 0.38 W/(m K), as a mean over directions. That and the figures below may be far off, and count as no values. In our tests, crystals that were too anharmonic mostly came out at 0.4 to 0.9 times their measured conductivities, but CuI at 4 times. The force constants were fitted to the forces in 118 randomly displaced supercells, without the long-range forces of Born charges, which need a gap.", "By direction, the solution came to 0.47 W/(m K) along a, 0.32 along b and 0.41 along c, and its principal values are 0.32, 0.34 and 0.48. The lowest lies along b.", "The heat capacity is 1.77 MJ/(m³ K). In displacements as large as classical thermal motion's, the cubic forces are 32% of the harmonic ones. The strongest bonds set that figure, which says little of a loosely held atom. Over all the modes, most of which carry little heat, the phonons' widths are on average 17.3% of their frequencies. Four-phonon collisions make 26% of the scattering of those that carry the heat.", "Half of the heat is carried by phonons below 23 cm⁻¹, and nine tenths below 89, in a spectrum that reaches 143. Half is carried by free paths of over 3.4 nm, in modes that hold 0.71% of the heat capacity. Half is carried by phonons that are faster than 1.1 km/s, and half by those that live longer than 2.5 ps. These medians follow whichever modes still carry the heat, so more scattering can raise them.", "By frequency, in steps of 20 cm⁻¹ from zero, the shares of the heat are 37, 32, 12, 7, 4 and 5%, with 3% above 120. By branch, counted from the lowest at each wavevector, the first 6 carry 19, 22, 21, 4, 2 and 4%, and the other 30 together 28%.", "These are the 8 modes with the largest shares of the heat on this mesh of 735 wavevectors, each with its number of equivalent wavevectors, its frequency, speed and lifetime, and their joint share: branch 3 at q = (1/7, 0, −1/7), ×2, 22 cm⁻¹, 3.3 km/s, 11 ps, 5.8%; branch 3 at q = (1/7, 0, 0), ×2, 21 cm⁻¹, 3.0 km/s, 6.3 ps, 2.7%; branch 1 at q = (1/7, 0, 0), ×2, 9 cm⁻¹, 1.3 km/s, 30 ps, 2.6%; branch 3 at q = (0, 0, 1/7), ×2, 19 cm⁻¹, 2.8 km/s, 6.3 ps, 2.4%; branch 3 at q = (0, 1/15, 0), ×2, 14 cm⁻¹, 2.8 km/s, 7.4 ps, 2.2%; branch 2 at q = (1/7, 1/15, −1/7), ×4, 12 cm⁻¹, 1.4 km/s, 14 ps, 2.2%; branch 2 at q = (0, 1/15, 1/7), ×4, 12 cm⁻¹, 1.4 km/s, 15 ps, 2.1%; branch 1 at q = (1/7, 1/15, 0), ×4, 11 cm⁻¹, 1.3 km/s, 15 ps, 1.9%. The modes nearest Γ also stand for the longer waves that the mesh misses, so their shares, and those of the lowest frequencies, depend on the mesh. The four-phonon rates are sampled at random, so the lifetime and share of a mode that is scattered mostly that way can be far off.", "It would be 18% higher without four-phonon scattering, the same with one isotope of each element, and the same by relaxation times, which treat every collision as resisting the flow. Tunnelling between modes gives 56% of it, or 0.21 W/(m K), which is left out of the shares of the heat above. Our own correction for the longest sound waves, which phono3py's mesh samples poorly, gives 7% of the conductivity. In grains of 100 nm, whose walls scatter every phonon, it is 0.36 W/(m K), or 95% as much. That includes 0.21 W/(m K) of tunnelling, which was calculated again with the walls' scattering added to the modes' widths. Of the heat in those grains, tunnelling aside, half is carried below 26 cm⁻¹ and nine tenths below 93, and the lowest three branches carry 58%. With tunnelling, the conductivity within such a grain is 0.44 W/(m K) along a, 0.31 along b and 0.40 along c. Tunnelling isn't calculated again for the mean values without four-phonon scattering and with one isotope of each element, but is held at 0.21 W/(m K).", "By the fitted force constants, the lowest optical mode at Γ is 27 cm⁻¹, with 63% of its kinetic energy on Ag (32% on Ag1 and 31% on Ag2) and 37% on Te; and the lowest mode of the waves that double the cell, at q = (0, 0, 1/2), is 21 cm⁻¹, with 66% of its kinetic energy on Ag (43% on Ag1 and 23% on Ag2) and 34% on Te. Under 40 cm⁻¹ the fit can be off by tens of cm⁻¹, and can hide a weak instability. A mode can be low because its atoms are heavy, so these shares needn't show which atom is held most loosely.", "At 300 K its phonons are strongly damped. Heat then also shifts their frequencies, which is left out, and can change the value by a third or more.", "A separate calculation of its harmonic spectrum, by frozen waves, found no imaginary mode at its own wavevectors.", "The remaining notes are on the crystal's structure and ground state.", "The crystal lies 9 meV per atom above another structure of this formula, one from our own calculations in space group P2_1/c too but with its atoms arranged differently."]}, "run_times": {"this_property": ["Drawing of randomly displaced supercells: 2 s on 4 vCPUs (AMD EPYC).", "r²SCAN single point, 122 runs: from 13 s (36 atoms, 18 k-points) to 92 s (60 atoms, 36 k-points) on 16 vCPUs, summing to 73 min.", "phono3py and FourPhonon, phonon Boltzmann transport with three-phonon scattering and randomly sampled four-phonon processes, after a fit of force constants to given forces (12 atoms, 735 three-phonon q-points): 4.1 min on 16 vCPUs (AMD EPYC).", "Together these used 21 vCPU-hours."]}}